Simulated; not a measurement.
{"formula": "NaTl2SrBr5", "space_group": "Cmc2_1", "property": "relaxed structure and formation energy", "method": {"name": "r²SCAN+rVV10", "program": "our DFT code"}, "notes": ["The values with spin–orbit coupling rest on a further run, with no atom moved. All the others leave it out. In our tests on six compounds, our DFT code and VASP differed by 0.01 eV per atom on average in the coupling's effect on the formation energy.", "The hull is built from a list of measured and predicted phases of these elements, in the same method. Most of those were relaxed by a learned potential and then loosely by DFT, which in a few left the potential's cell as it was.", "Without spin–orbit coupling, which lowers free atoms of Tl, Pb, Bi and Po, the cohesive energy is too high.", "A label such as Tl1 counts that element's sites, in the structure's order.", "The formation energy is relative to bcc Na, hcp Tl, fcc Sr (ferromagnetic in r²SCAN+rVV10, unlike the real metal; the moments lower that metal by about 8 meV per Sr atom) and solid Br₂.", "Our list of phases has no other structure of this formula, so none was compared.", "Without spin–orbit coupling, the gap in r²SCAN+rVV10 of a halide of Tl or Pb is typically about 10% too narrow.", "With spin–orbit coupling a gap in r²SCAN+rVV10 is usually too narrow, so it needn't be nearer the real one than the gap without."], "caution": "Some of these results are doubtful; see the notes after them.", "structure": {"cell": {"a": 4.527, "b": 18.933, "c": 13.876}, "sites": [["Na", "4a", 0, 0.0292, 0], ["Tl", "4a", 0, 0.3726, 0.1602], ["Tl", "4a", 0, 0.4021, 0.7766], ["Sr", "4a", 0, 0.2836, 0.4444], ["Br", "4a", 0, 0.0081, 0.691], ["Br", "4a", 0, 0.1251, 0.4584], ["Br", "4a", 0, 0.1864, 0.0859], ["Br", "4a", 0, 0.2242, 0.7957], ["Br", "4a", 0, 0.4388, 0.396]], "relaxed_in": "r²SCAN+rVV10", "before_relaxation": {"source": "a calculated one from the Alexandria database", "space_group": "Cmc2_1", "cell": {"a": 4.573, "b": 19.134, "c": 14.958}, "sites": [["Na", "4a", 0, 0.0392, 0], ["Tl", "4a", 0, 0.371, 0.1523], ["Tl", "4a", 0, 0.4139, 0.7886], ["Sr", "4a", 0, 0.2769, 0.425], ["Br", "4a", 0, 0.006, 0.6797], ["Br", "4a", 0, 0.1198, 0.4568], ["Br", "4a", 0, 0.1962, 0.0569], ["Br", "4a", 0, 0.2323, 0.7852], ["Br", "4a", 0, 0.4344, 0.3923]]}}, "values": {"formation_energy_eV_per_atom": -1.592, "energy_above_hull_meV_per_atom": 47, "cohesive_energy_eV_per_atom": 3.28, "band_gap_eV": 3.59, "gap_is_direct": true, "least_direct_gap_eV": 3.59, "density_g_per_cm3": 5.13, "volume_Å3_per_atom": 33.03, "magnetic_order": "none", "formation_energy_with_spin_orbit_eV_per_atom": -1.551, "band_gap_with_spin_orbit_eV": 3.22, "least_direct_gap_with_spin_orbit_eV": 3.3, "dimensions_of_bonding": 3, "is_polar": true, "nearest_neighbours_Å": {"Na–Br": 2.74, "Sr–Br": 3.01, "Tl–Br": 3.23}, "neighbours": {"Na": "5 Br at 2.74 to 3.21 Å [NaBr₅ trigonal bipyramid]", "Tl1": "8 Br at 3.23 to 3.67 Å", "Tl2": "8 Br (6 at 3.25 to 3.44 and 2 at 3.86 Å)", "Sr": "6 Br (2 at 3.01, 2 at 3.05 and 2 at 3.07 Å) [SrBr₆ octahedron, angles 84 to 98°]", "Br1": "1 Na at 2.74 Å and 4 Tl (2 at 3.23 and 2 at 3.25 Å)", "Br2": "1 Na at 2.98 Å, 1 Sr at 3.01 Å and 4 Tl (2 at 3.43 and 2 at 3.60 Å)", "Br3": "2 Sr at 3.05 Å, 1 Na at 3.21 Å and 3 Tl (1 at 3.67 and 2 at 3.86 Å)", "Br4": "2 Sr at 3.07 Å (95° apart) and 3 Tl (1 at 3.38 and 2 at 3.47 Å)", "Br5": "2 Na at 2.75 Å, 1 Sr at 3.01 Å and 2 Tl at 3.44 and 3.50 Å"}, "lowest_mixture_of_other_formulas": [{"formula": "TlSr2Br5", "space_group": "P2_1/c", "share_of_atoms": 0.444, "formation_energy_eV_per_atom": -2.073, "structure_is_from": "the Materials Project"}, {"formula": "TlBr", "space_group": "Pm-3m", "share_of_atoms": 0.333, "formation_energy_eV_per_atom": -0.954, "structure_is_from": "the Materials Project"}, {"formula": "NaBr", "space_group": "Fm-3m", "share_of_atoms": 0.222, "formation_energy_eV_per_atom": -1.8, "structure_is_from": "the Materials Project"}], "energy_above_that_mixture_meV_per_atom": 47}, "notes_on_the_results": {"notes": ["DFT reaches this structure both by itself and after a learned potential has taken the relaxation's first steps. No distortion of lower symmetry was looked for, except any that an order of spins or orbitals brings, so the crystal may be unstable against one.", "The crystal's relaxation moved far from the starting structure.", "Through its 5 Br, Na shares edges with 6 Tl and 2 Sr, and corners with 2 Na (Na–Br–Na 111°), 3 Tl and 1 Sr. Through its 8 Br, Tl1 shares faces with 3 Tl and 1 Sr, edges with 2 Na, 3 Tl and 2 Sr, and corners with 3 Na, 4 Tl and 2 Sr. Through its 8 Br, Tl2 shares faces with 3 Tl, edges with 4 Na, 3 Tl and 3 Sr, and corners with 4 Tl and 3 Sr. Through its 6 Br, Sr shares a face with 1 Tl, edges with 2 Na, 5 Tl and 2 Sr, and corners with 1 Na and 5 Tl.", "No moments survive from a start with parallel spins.", "The band gap is direct, at Γ."], "on_the_method": {"known_error": "On compounds with a large volume per atom in our tests, it missed measured formation enthalpies by 0.06 eV per atom and volumes by 1.7% on average. Its competing phases and elements may have used any of our builds. Put on one zero, their energies agreed within 0.13 meV per atom in nine of ten, but about one magnetic run in fifty ended in another state."}}, "run_times": {"relaxation_and_ground_state": ["The learned potential PET-MAD, first guess at the structure, which DFT may not use (18 atoms): 13 s on 4 vCPUs (AMD EPYC).", "Our DFT code, r²SCAN+rVV10 single point, 3 runs (18 atoms): from 13 s (12 k-points) to 54 s (20 k-points, spin-polarised) on 4 vCPUs (Intel Xeon), summing to 2.0 min.", "Our DFT code, r²SCAN+rVV10 relaxation, 4 runs (18 atoms): from 8 s (12 k-points, 2 steps) to 29 s (80 k-points, 2 steps) on 16 vCPUs, summing to 60 s.", "Our DFT code, r²SCAN+rVV10 single point with band energies, 2 runs (18 atoms, 20 k-points): 24 s (bands at 19 k-points) and 31 s (bands at 54 k-points) on 16 vCPUs (Intel Xeon).", "Our DFT code, r²SCAN+rVV10+SOC single point with band energies, 2 runs (18 atoms, 12 k-points): 17 s (bands at 8 k-points) and 20 s (with a search for the band edges over many further k-points) on 16 vCPUs (AMD EPYC).", "Together these used 49 vCPU-minutes."]}}